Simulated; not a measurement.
{"formula": "MoNi2", "space_group": "Immm", "property": "surface energy and work function", "of": {"face": "(0 0 1)", "termination": "Ni, with Mo at 1.29 Å beneath it as cut"}, "method": {"name": "r²SCAN on a slab", "program": "our DFT code", "known_error": "In our r²SCAN tests, work functions were 0.2 eV too low on average and up to 0.7 (37 faces of 16 crystals), and five elements' mean surface energies within 21% of measurement; compounds' are untested."}, "notes": ["The slab has no spin, so any moment that Ni would take up at the face is left out.", "The surface stress is rough: in our test on one face of a metal, it went from 0.8 to 1.9 N/m with the mesh and the thickness.", "The cut breaks 42.4 Ni–Ni (2.55 Å) and 21.2 Mo–Ni (2.53 Å) bonds per nm², for the two new faces together.", "The slab is bare and stoichiometric. A learned potential (PET-OMat) chose its cut and starting positions, from which r²SCAN relaxed it. A reconstruction may have been missed, and no other thickness was tried."], "structure": {"cell": {"a": 2.597, "b": 3.635, "c": 7.64}, "sites": [["Mo", "2a", 0, 0, 0], ["Ni", "4i", 0, 0, 0.3305]], "relaxed_in": "r²SCAN", "starting_structure": "a calculated one from the Materials Project", "slab": {"atoms": 12, "thickness_A": 15.3, "surface_cell": {"a": 2.6, "b": 3.63, "gamma": 90.0}}}, "values": {"surface_energy_J_per_m2": 2.86, "work_function_eV": 5.16, "tensile_surface_stress_averaged_over_directions_N_per_m": 2.1, "outer_atoms_move_out_from_slab_middle_A": {"Ni": -0.1}}, "ground_state": {"method": "r²SCAN", "program": "our DFT code", "energy_above_hull_meV_per_atom": 6, "magnetic_order": "none"}, "repeats": [{"of": "a slab", "report": ["VASP repeated this slab, with its atoms where our DFT code left them. Its figures, with our DFT code's in brackets, are: surface energy 2.86 J/m² (2.86 J/m²); surface stress 2.1 N/m (2.1 N/m); work function 5.16 eV (5.16 eV).", "Its runs were for 2 slabs together."]}], "run_times": {"this_property": ["The learned potential PET-OMat, first guess at the structure, which DFT may not use (3 atoms): 6 s on 4 vCPUs (Intel Xeon).", "The learned potential PET-OMat, screening and relaxations of candidate slabs, 3 runs (at most 112 atoms): from 21 s (1 face) to 81 s (13 faces) on 16 vCPUs, summing to 2.1 min.", "Our DFT code, r²SCAN relaxation in a fixed cell (21 atoms, 81 k-points, cell with vacuum, 5 steps): 2.4 min on 4 vCPUs (Intel Xeon Platinum 8488C).", "Our DFT code, r²SCAN relaxation in a fixed cell, 2 runs (cell with vacuum, 4 steps): 9 s (12 atoms, 140 k-points) and 24 s (15 atoms, 196 k-points) on 16 vCPUs (AMD EPYC).", "Our DFT code, r²SCAN single point, 5 runs: from 22 s (3 atoms, 5,239 k-points) to 1.7 min (12 atoms, 315 k-points, cell with vacuum) on 4 vCPUs, summing to 4.7 min.", "Our DFT code, r²SCAN single point (15 atoms, 273 k-points, cell with vacuum): 70 s on 16 vCPUs (Intel Xeon).", "Together these used 90 vCPU-minutes.", "These runs were for 3 cuts of its faces together."]}}